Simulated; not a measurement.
{"series": "Crystals of M(C4H11NO)(acac)2 (C4H11NO is CN(C)CCO; acac is CC(=O)C=C(C)[O-])", "what_changes": "the metal M, or the crystal's form", "about": "These values are gathered from the members' own records, and the series may have further members that aren't given here. A pair of members is compared in the methods that have both. The methods disagree on it if two put it in opposite orders, each by more than any stated margin, and it's otherwise too close to tell if one is within that margin. Signs are counted likewise. A percentage is null where the mean size is within the margin. Agreement between methods doesn't show that they're right.", "quantities": [{"quantity": "the static energy of sublimation, in kJ/mol", "methods_and_checks": ["Plane-wave PAW DFT in VASP 6.6.1, at 520 eV, without spin–orbit coupling. rev-vdW-DF2 relaxed the crystal, with its cell and in its starting symmetry unless a mode at Γ proved clearly unstable, and the free molecule. r²SCAN-D4, r²SCAN+rVV10 and, in all but the dearest crystals, PBE0-D4 are single points on those structures. The compound is taken to stay this crystal and to evaporate whole: melting, other crystal forms, the loss of a ligand and decomposition weren't calculated, so a value doesn't show that it can be sublimed. In a check against measurements, rev-vdW-DF2 met our marks for enthalpies and temperatures, but missed our mark for changes between like compounds. They're mostly halides, carbonyls, cyclopentadienyls and β-diketonates, with no amide or alkoxide. Some vibrations, single points and gases' shapes were redone after its first scores. On 69 measured crystals the enthalpy's mean error was 13% in rev-vdW-DF2, 13% in r²SCAN-D4, 19% in r²SCAN+rVV10 and 11% in PBE0-D4, with biases of +8%, +3%, +17% and +3%. Part of that is the measurements', as two of one compound differ by 13% on average, in the 39 that have several. In rev-vdW-DF2 the change between 92 like pairs was off by 14 kJ/mol (81% of its mean size), with the right sign in 40 of the 53 changes of 10 kJ/mol or more. On 29, the kelvins at which a measured pressure is reached were off by 8%, 12%, 8% and 12%, in that order of methods, and the pressures by a mean 1.0, 1.6, 1.0 and 1.7 powers of ten. For the 16 metal-organics, hypothetical packings included, log10 of the calculated pressure over the measured one averaged +1.2, +1.9, +0.1 and +2.4, and 9 M(acac)3's entropies of sublimation were 12 to 20% too high, which r²SCAN+rVV10's high enthalpies offset. Hypothetical packings were off by 24% in 25 enthalpies and 15% in 6 temperatures, in rev-vdW-DF2. The worst temperature, ZrBr4's, was off by -44%."], "members": [{"member": "Mn(C4H11NO)(acac)2 in P-1, COD 2208021", "note": "Free Mn(C4H11NO)(acac)2 has 1 mode under 15 cm⁻¹ in size. Unless it's only a group's turning, such a mode swings too far in the harmonic model, and each may overstate the pressure two to four times.", "rev-vdW-DF2": 153.1, "r²SCAN-D4": 149.2, "r²SCAN+rVV10": 164.0, "PBE0-D4": 142.5}, {"member": "Ni(C4H11NO)(acac)2 in P-1, COD 7204153", "rev-vdW-DF2": 152.4, "r²SCAN-D4": 145.9, "r²SCAN+rVV10": 161.6, "PBE0-D4": 141.0}, {"member": "Zn(C4H11NO)(acac)2 in P-1, COD 2206546", "note": "In the gas the longest Zn–O is over 15% longer than in the crystal, so the molecule's own bonding changes as it leaves. Its mean bonds are still over the crystal's bonded pairs.", "rev-vdW-DF2": 148.6, "r²SCAN-D4": 141.4, "r²SCAN+rVV10": 157.3, "PBE0-D4": 134.6}], "agreement": {"margin": 2.0, "all methods": {"on_each_member's_sign": {"agree": 3, "disagree": 0}, "on_each_pair's_order": {"agree": 2, "disagree": 0, "too_close_to_tell": 1}}, "r²SCAN-D4 against rev-vdW-DF2": {"on_each_member's_sign": {"agree": 3, "disagree": 0}, "on_each_pair's_order": {"agree": 2, "disagree": 0, "too_close_to_tell": 1}, "mean_difference": -5.87, "mean_absolute_difference_as_percent_of_the_mean_size": 3.9, "mean_absolute_difference_in_changes_between_members_as_percent_of_their_mean_size": 73.3}, "r²SCAN+rVV10 against rev-vdW-DF2": {"on_each_member's_sign": {"agree": 3, "disagree": 0}, "on_each_pair's_order": {"agree": 2, "disagree": 0, "too_close_to_tell": 1}, "mean_difference": 9.6, "mean_absolute_difference_as_percent_of_the_mean_size": 6.3, "mean_absolute_difference_in_changes_between_members_as_percent_of_their_mean_size": 48.9}, "PBE0-D4 against rev-vdW-DF2": {"on_each_member's_sign": {"agree": 3, "disagree": 0}, "on_each_pair's_order": {"agree": 2, "disagree": 0, "too_close_to_tell": 1}, "mean_difference": -12.0, "mean_absolute_difference_as_percent_of_the_mean_size": 7.9, "mean_absolute_difference_in_changes_between_members_as_percent_of_their_mean_size": 75.6}}}, {"quantity": "the temperature at which the crystal's vapour pressure is 133 Pa, in K", "methods_and_checks": ["Plane-wave PAW DFT in VASP 6.6.1, at 520 eV, without spin–orbit coupling. rev-vdW-DF2 relaxed the crystal, with its cell and in its starting symmetry unless a mode at Γ proved clearly unstable, and the free molecule. r²SCAN-D4, r²SCAN+rVV10 and, in all but the dearest crystals, PBE0-D4 are single points on those structures. The compound is taken to stay this crystal and to evaporate whole: melting, other crystal forms, the loss of a ligand and decomposition weren't calculated, so a value doesn't show that it can be sublimed. Every method shares rev-vdW-DF2's harmonic vibrations. The crystal has no thermal expansion or disorder, which overstates the entropy of sublimation and the pressure. The gas is ideal, with one conformer and any mirror image. Above its melting point the real pressure is the liquid's, which is lower. In a check against measurements, rev-vdW-DF2 met our marks for enthalpies and temperatures, but missed our mark for changes between like compounds. They're mostly halides, carbonyls, cyclopentadienyls and β-diketonates, with no amide or alkoxide. Some vibrations, single points and gases' shapes were redone after its first scores. On 69 measured crystals the enthalpy's mean error was 13% in rev-vdW-DF2, 13% in r²SCAN-D4, 19% in r²SCAN+rVV10 and 11% in PBE0-D4, with biases of +8%, +3%, +17% and +3%. Part of that is the measurements', as two of one compound differ by 13% on average, in the 39 that have several. In rev-vdW-DF2 the change between 92 like pairs was off by 14 kJ/mol (81% of its mean size), with the right sign in 40 of the 53 changes of 10 kJ/mol or more. On 29, the kelvins at which a measured pressure is reached were off by 8%, 12%, 8% and 12%, in that order of methods, and the pressures by a mean 1.0, 1.6, 1.0 and 1.7 powers of ten. For the 16 metal-organics, hypothetical packings included, log10 of the calculated pressure over the measured one averaged +1.2, +1.9, +0.1 and +2.4, and 9 M(acac)3's entropies of sublimation were 12 to 20% too high, which r²SCAN+rVV10's high enthalpies offset. Hypothetical packings were off by 24% in 25 enthalpies and 15% in 6 temperatures, in rev-vdW-DF2. The worst temperature, ZrBr4's, was off by -44%."], "members": [{"member": "Mn(C4H11NO)(acac)2 in P-1, COD 2208021", "note": "Free Mn(C4H11NO)(acac)2 has 1 mode under 15 cm⁻¹ in size. Unless it's only a group's turning, such a mode swings too far in the harmonic model, and each may overstate the pressure two to four times.", "rev-vdW-DF2": 457.0, "r²SCAN-D4": 445.0, "r²SCAN+rVV10": 491.0, "PBE0-D4": 424.0}, {"member": "Ni(C4H11NO)(acac)2 in P-1, COD 7204153", "rev-vdW-DF2": 445.0, "r²SCAN-D4": 425.0, "r²SCAN+rVV10": 473.0, "PBE0-D4": 410.0}], "agreement": {"margin": 5.0, "all methods": {"on_each_member's_sign": {"agree": 2, "disagree": 0}, "on_each_pair's_order": {"agree": 1, "disagree": 0}}, "r²SCAN-D4 against rev-vdW-DF2": {"on_each_member's_sign": {"agree": 2, "disagree": 0}, "on_each_pair's_order": {"agree": 1, "disagree": 0}, "mean_difference": -16.0, "mean_absolute_difference_as_percent_of_the_mean_size": 3.5, "mean_absolute_difference_in_changes_between_members_as_percent_of_their_mean_size": 66.7}, "r²SCAN+rVV10 against rev-vdW-DF2": {"on_each_member's_sign": {"agree": 2, "disagree": 0}, "on_each_pair's_order": {"agree": 1, "disagree": 0}, "mean_difference": 31.0, "mean_absolute_difference_as_percent_of_the_mean_size": 6.9, "mean_absolute_difference_in_changes_between_members_as_percent_of_their_mean_size": 50.0}, "PBE0-D4 against rev-vdW-DF2": {"on_each_member's_sign": {"agree": 2, "disagree": 0}, "on_each_pair's_order": {"agree": 1, "disagree": 0}, "mean_difference": -34.0, "mean_absolute_difference_as_percent_of_the_mean_size": 7.5, "mean_absolute_difference_in_changes_between_members_as_percent_of_their_mean_size": 16.7}}}]}